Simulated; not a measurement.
{"formula": "Na2SrCeBr8", "space_group": "P2/m", "property": "refractive index and optical absorption", "method": {"name": "r²SCAN+rVV10 by independent particles, moved to HSE06's gap, without excitons, local fields, phonons or spin–orbit coupling", "program": "dft", "known_error": "In our tests on 54 crystals with direct gaps over 1.2 eV, it missed the refractive index measured below the gap by 3% on average, while Abbe numbers were about a quarter too high, and absorption near the edge was often only half the measured."}, "notes": ["The onsets share the error of HSE06's gap. In our three tests on gaps that end in an empty f level, HSE06 without spin–orbit coupling lay 0 to 1.1 eV above the measured optical gap.", "Coordinates of k are in the reciprocal axes of the conventional cell.", "The remaining notes are on the crystal's structure and ground state.", "r²SCAN leaves the 4f electron of trivalent Ce at the Fermi level, which can make an insulator a metal. A partly filled 4f shell has several states in r²SCAN, and a calculation can end in one that is up to 0.1 eV per atom above the lowest."], "caution": "Some of these results are doubtful; see the notes after them.", "structure": {"cell": {"a": 6.575, "b": 8.861, "c": 6.92, "beta": 91.61}, "sites": [["Na", "2i", 0, 0.24, 0], ["Sr", "1g", 0.5, 0, 0.5], ["Ce", "1h", 0.5, 0.5, 0.5], ["Br", "2m", 0.2384, 0, 0.1526], ["Br", "2n", 0.2518, 0.5, 0.1688], ["Br", "4o", 0.2568, 0.273, 0.6531]], "relaxed_in": "r²SCAN+rVV10", "starting_structure": "a calculated one from the Alexandria database"}, "values": {"refractive_index_at_long_wavelengths": 1.88, "electronic_permittivity": 3.53, "refractive_index_at_589_nm": 2.17, "refractive_index_at_589_nm_by_polarisation": {"at 35° from a": 2.09, "at 33° from c": 2.19, "along b": 2.23}, "birefringence_at_long_wavelengths": 0.032, "birefringence_at_589_nm": 0.146, "abbe_number": null, "onset_of_direct_absorption_at_1_per_μm_eV": 1.88, "onset_above_band_gap_eV": 0.17, "onset_of_direct_absorption_at_10_per_μm_eV": 2.69, "direct_absorption_at_589_nm_per_μm": 8.1, "efficiency_of_an_ideal_solar_cell_0.5_μm_thick_by_direct_absorption_percent": 21.9}, "ground_state": {"method": "r²SCAN+rVV10", "program": "dft", "energy_above_hull_meV_per_atom": 54, "magnetic_order": "none"}, "notes_on_the_results": {"notes": ["Every transition is moved up by 1.11 eV, which makes the least direct gap 1.72 eV, as in HSE06. That is also its band gap, to within 0.02 eV.", "The transition across r²SCAN+rVV10's least direct gap, at the zone-boundary point k = (0, 0.5, 0), is forbidden or nearly so: its Kane energy 2|p|²/m is under 0.01 eV. No transition at that point up to 3.0 eV higher has a mean Kane energy of 1 eV.", "The polarisations' onsets lie close together: their spread, from where one reaches 1 per μm to where all do, is 0.04 eV.", "Up to 9 eV, the mean ε₂, smoothed by 0.1 eV, has peaks of 0.81 at 2.1 eV, 1.7 at 3.0 eV, 2.2 at 4.9 eV and 3.2 at 6.7 eV.", "Light of 589 nm lies above the direct gap, so the index there is the real part of a complex one, which we haven't tested and which can change fast with the wavelength. The mean index doesn't rise from 656 nm to 486, where it is 2.14 and 2.06, so it has no Abbe number.", "Sunlight (AM1.5G) offers 22.1 mA/cm² above the band gap of 1.71 eV, of which a film 500 nm thick on a mirror, with no reflection at its front, absorbs 16.9. With only the radiative loss of a perfect absorber with that gap, a film's efficiency would be 21.9%. That is as uncertain as the absorption near the edge.", "The shift exceeds the gap that it corrects, so the strength of the absorption near the edge is uncertain. r²SCAN+rVV10 misplaces the f levels of Ce, so the transitions from or to them are unreliable.", "Spin–orbit coupling, which is left out, narrows the least direct gap by 0.20 eV, and may move the onsets by as much. The absorption at 589 nm could then be much stronger.", "The remaining notes are on the crystal's structure and ground state.", "At its size, the gap in r²SCAN+rVV10 is typically 20 to 40% too narrow, by our tests, and can be under half the real one.", "Its Ce comes out tetravalent, with no moment, which is doubtful in a compound without N, O, F or Cl: in our tests Ce was trivalent in all 30 such compounds that had a gap and a measured structure, though most of their formulas ask for that. So the real crystal, if it exists, may have moments on Ce, and then a narrower gap or none, whatever the method's usual error."]}, "run_times": {"this_property": ["HSE06 single point with band energies (12 atoms, 45 k-points, bands at 9 k-points): 4.1 min on 32 vCPUs (Intel Xeon).", "r²SCAN+rVV10 single point with independent-particle optics (12 atoms, 90 k-points, 135 bands, k·p interpolation between the k-points): 40 s on 16 vCPUs (Intel Xeon).", "r²SCAN+rVV10 single point with independent-particle optics (12 atoms, 90 k-points, 1 k-point for the optics, 38 empty bands): 30 s on 16 vCPUs (Intel Xeon).", "Together these used 2.5 vCPU-hours."]}}